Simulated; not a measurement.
{"formula": "Na3MoCl6", "space_group": "P-31c", "property": "relaxed structure and formation energy", "method": {"name": "r²SCAN+U+rVV10 (U = 2.7 eV on Mo)", "program": "dft", "known_error": "On oxides and halides with a U in our tests, it missed measured formation enthalpies by 0.03 eV per atom and volumes by 2% on average. Its competing phases and elements may have used one too. Put on one zero, their energies agreed within 0.13 meV per atom in nine of ten, but about one magnetic run in fifty ended in another state."}, "notes": ["A learned potential took the relaxation's first steps, and DFT finished it. No distortion of lower symmetry was looked for, except any that an order of spins or orbitals brings, so the crystal may be unstable against one.", "The hull is built from a list of measured and predicted phases of these elements, in the same method. Most of those were relaxed by a learned potential and then loosely by DFT, which in a few left the potential's cell as it was.", "The energies of the metals with a U, and of O₂, F₂ and Cl₂, each have a shift that is fitted to measured formation enthalpies.", "A label such as Na1 counts that element's sites, in the structure's order.", "The formation energy is relative to bcc Na, Mo's fitted energy and Cl₂'s fitted energy.", "Our list of phases has no other structure of this formula, so none was compared.", "r²SCAN+U+rVV10 can choose the wrong magnetic order, or give one to a crystal that really has none."], "caution": "Some of these results are doubtful; see the notes after them.", "structure": {"cell": {"a": 6.79, "c": 12.215}, "sites": [["Na", "2a", 0, 0, 0.25], ["Na", "4f", "1/3", "2/3", 0.5377], ["Mo", "2c", "1/3", "2/3", 0.25], ["Cl", "12i", 0.0464, 0.3658, 0.1298]], "relaxed_in": "r²SCAN+U+rVV10 (U = 2.7 eV on Mo)", "before_relaxation": {"source": "a measured one from the Crystallography Open Database", "space_group": "P-31c", "cell": {"a": 6.871, "c": 12.253}, "sites": [["Na", "2a", 0, 0, 0.25], ["Na", "4f", "1/3", "2/3", 0.5426], ["Mo", "2c", "1/3", "2/3", 0.25], ["Cl", "12i", 0.0516, 0.3725, 0.1319]]}}, "values": {"formation_energy_eV_per_atom": -1.78, "energy_above_hull_meV_per_atom": 0, "band_gap_eV": 3.89, "gap_is_direct": false, "least_direct_gap_eV": 3.9, "density_g_per_cm3": 2.57, "volume_Å3_per_atom": 24.39, "magnetic_order": "ferromagnetic", "kind_of_order_is_decided_in_this_method": false, "net_moment_μB_per_formula_unit": 3.0, "dimensions_of_bonding": 3, "is_polar": false, "nearest_neighbours_Å": {"Mo–Cl": 2.48, "Na–Cl": 2.72}, "neighbours": {"Na1": "6 Cl at 2.76 Å [NaCl₆ octahedron, angles 78 to 94°]", "Na2": "6 Cl (3 at 2.72 and 3 at 2.86 Å) [NaCl₆ octahedron, angles 74 to 104°]", "Mo": "6 Cl at 2.48 Å [MoCl₆ octahedron]", "Cl": "1 Mo at 2.48 Å and 3 Na (1 at 2.72, 1 at 2.76 and 1 at 2.86 Å)"}, "shortest_distances_of_other_pairs_Å": {"Na–Mo": 3.51}, "lowest_mixture_of_other_formulas": [{"formula": "NaCl", "space_group": "Fm-3m", "share_of_atoms": 0.6, "formation_energy_eV_per_atom": -2.091, "structure_is_from": "the Materials Project"}, {"formula": "MoCl3", "space_group": "C2/m", "share_of_atoms": 0.4, "formation_energy_eV_per_atom": -1.308, "structure_is_from": "the Materials Project"}], "energy_above_that_mixture_meV_per_atom": -2}, "measured": ["Measured at an unlisted temperature: a = 6.871 Å and c = 12.253 Å (Beran and Meyer, Crystals, 2011; COD 1508414). The relaxed volume is 2.6% smaller. In the measured cell, the relaxed fractional coordinates put every atom within 0.06 Å of its measured place.", "Measured: volume 25.05 Å³/atom (293 K, diffraction)."], "notes_on_the_results": {"notes": ["The lowest orders that were compared lie within 1 meV per magnetic atom of each other, so in this method the crystal would order only below about 10 K, if at all, unless other pairs of spins couple more strongly.", "Through its 6 Cl, Na1 shares edges with 3 Mo, and corners with 12 Na (Na–Cl–Na 118 to 139°). Through its 6 Cl, Na2 shares a face with 1 Mo, edges with 3 Na, and corners with 6 Na (Na–Cl–Na 118 to 139°) and 3 Mo. Through its 6 Cl, Mo shares faces with 2 Na, edges with 3 Na, and corners with 6 Na.", "The relaxed crystal is itself among the listed phases, one from the Materials Project, and the Materials Project or the COD lists a sample in its space group.", "The magnetic order is undecided, since the lowest states are too close to rank with confidence.", "The gap depends on the order: in r²SCAN+U+rVV10 and on the same k-points, another state, with opposed spins and no net moment, has a gap that is 0.19 eV wider.", "Occupations of the d shells' natural orbitals, out of 1 for each spin, with U = 2.7 eV on Mo: Mo, majority 0.99 × 3, 0.35 × 2 and minority 0.28 × 2, 0.10, 0.09 × 2.", "The band gap is indirect, from a point near k = (0.44, −0.2, 0.26) to a point near k = (0.67, −0.33, 0.34). At their nearest, the two edges' k-points lie 0.21 Å⁻¹ apart. Both edges of the gap belong to the majority spin. The least direct gap within one spin lies at a point near k = (0.48, −0.22, 0.3). Here k is in the reciprocal axes of the conventional cell.", "The gap in r²SCAN+U+rVV10 may be too narrow, but a U on Mo or W can also open a gap in a crystal that is really a metal."]}, "run_times": {"relaxation_and_ground_state": ["r²SCAN+U+rVV10 single point, 4 runs (20 atoms, spin-polarised): from 12 s (18 k-points, light settings) to 21 s (32 k-points) on 4 vCPUs (AMD EPYC), summing to 63 s.", "r²SCAN+U+rVV10 single point, 6 runs (spin-polarised): from 10 s (20 atoms, 75 k-points) to 28 s (40 atoms, 16 k-points, light settings) on 16 vCPUs (AMD EPYC), summing to 1.7 min.", "r²SCAN+U+rVV10 relaxation (20 atoms, 32 k-points, spin-polarised, 5 steps): 21 s on 16 vCPUs (AMD EPYC).", "r²SCAN+U+rVV10 single point (20 atoms, 18 k-points, light settings): 20 s on 4 vCPUs (AMD EPYC).", "r²SCAN+U+rVV10 single point with band energies, 3 runs (20 atoms, 75 k-points, spin-polarised): from 17 s (bands at 26 k-points) to 23 s (bands at 42 k-points) on 16 vCPUs (AMD EPYC), summing to 59 s.", "Together these used 55 vCPU-minutes."]}}